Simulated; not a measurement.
{"formula": "MgGa2S4", "space_group": "C2/c", "property": "an insulator's onset of absorption, refractive index and limiting solar efficiency", "method": {"name": "an absorption spectrum, starting from the crystal as relaxed in r²SCAN", "program": "dft", "settings": {"gap": "G0W0", "wavelength": 589, "thickness": 500}, "run_in": "r²SCAN", "by_quantity": ["optical gap: r²SCAN with independent particles and G₀W₀'s gap, where absorption reaches 1 per μm", "band gap: G₀W₀ from r²SCAN", "birefringence: r²SCAN with independent particles and G₀W₀'s gap, at 589 nm; in size", "birefringence: r²SCAN with independent particles and G₀W₀'s gap, at long wavelengths; in size", "electronic permittivity: r²SCAN with independent particles and G₀W₀'s gap; a mean over directions", "refractive index: r²SCAN with independent particles and G₀W₀'s gap, at 589 nm; a mean over directions", "refractive index: r²SCAN with independent particles and G₀W₀'s gap, at long wavelengths; a mean over directions"], "in_general": "Direct transitions are summed as independent particles, usually on r²SCAN's bands, and all are moved by one shift, to the chosen method's least direct gap. Excitons, local fields, phonons and spin–orbit coupling are left out. Abbe numbers are typically a quarter too high, and absorption near the edge is often only half the measured. The DFT code gives the shifted dielectric function and the gap's transitions, from few k-points, since it interpolates by k·p theory. Our own scripts work out the absorption, indices, Kane energy and a film's limiting efficiency under NREL's ASTM G173 spectrum.", "caveats": ["A shift to G₀W₀'s gap, with no excitons to draw the absorption back down, tends to make the index and its dispersion too low, most where the gap is wide."]}, "notes": ["A shift to G₀W₀'s gap, with no excitons to draw the absorption back down, tends to make the index and its dispersion too low, most where the gap is wide. Our tests of the index and the Abbe number were with HSE06's gap."], "structure": {"cell": {"a": 12.861, "b": 22.63, "c": 6.411, "beta": 108.52}, "sites": [["Mg", "4e", 0, 0.044, 0.25], ["Mg", "4e", 0, 0.2188, 0.25], ["Mg", "4e", 0, 0.8699, 0.25], ["Ga", "8f", 0.1859, 0.2996, 0.8546], ["Ga", "8f", 0.2107, 0.3748, 0.3838], ["Ga", "8f", 0.215, 0.4597, 0.8849], ["S", "8f", 0.1061, 0.0442, 0.9802], ["S", "8f", 0.1078, 0.1325, 0.4803], ["S", "8f", 0.117, 0.3025, 0.4894], ["S", "8f", 0.1281, 0.217, 0.9959], ["S", "8f", 0.13, 0.3821, 0.0029], ["S", "8f", 0.1384, 0.4594, 0.5022]], "relaxed_in": "r²SCAN", "starting_structure": "a calculated one from the Materials Project"}, "values": {"photon_energy_at_which_absorption_reaches_1_per_μm_in_eV": 4.06, "height_of_the_onset_of_absorption_above_the_band_gap_in_eV": 0.22, "Kane_energy_of_the_transition_across_the_least_direct_gap_in_eV": 1.12, "spread_of_the_onset_of_absorption_between_polarisations_in_eV": 0.22, "absorption_coefficient_at_589_nm_in_per_μm": 0, "limiting_solar_efficiency_of_a_film_500_nm_thick_in_%": 0.1, "refractive_index_at_589_nm": 2.28, "refractive_index_at_589_nm_if_that_lies_below_the_direct_gap": 2.28, "long-wave_refractive_index_by_independent_particles": 2.21, "electronic_permittivity_by_independent_particles": 4.88, "birefringence_at_589_nm": 0.058, "birefringence_at_589_nm_if_that_lies_below_the_direct_gap": 0.058, "long-wave_birefringence_by_independent_particles": 0.051, "Abbe_number": 23.9, "band_gap_by_G₀W₀_to_which_the_spectrum_is_moved_in_eV": 3.83}, "notes_on_the_results": {"notes": ["Optical spectrum by independent particles, in the DFT code with r²SCAN, without excitons, local fields, phonons or spin–orbit coupling. Every transition is moved up by 1.18 eV, which makes the least direct gap the same as in G₀W₀ from r²SCAN, 3.83 eV. That is also its band gap.", "The transition across r²SCAN's least direct gap, at Γ, is allowed: its Kane energy 2|p|²/m is 1.12 eV, as a mean over polarisations.", "Averaged over polarisations, absorption reaches 1 per μm (10⁴ cm⁻¹) at 4.06 eV, which is 0.22 eV above the band gap of 3.83 eV, and 10 per μm at 4.72 eV. At 589 nm (2.10 eV) there is none.", "Some polarisation reaches 1 per μm at 3.87 eV, and at 4.09 eV all of them do, a spread of 0.22 eV. The first polarisation lies at 9° from c and the last at 4° from a, 76° apart.", "Up to 11 eV, the mean ε₂ has peaks of 10 at 7.3 eV and 9.1 at 8.5 eV.", "With the ions held, the mean permittivity is 4.88 in the static limit, for a long-wave index of 2.21 and a birefringence of 0.051. At 589 nm the mean refractive index is 2.28 (2.26 along b, 2.26 at 32° from c and 2.32 at 50° from a), with a birefringence of 0.058. The mean index rises by 0.0536 from 656 to 486 nm, for an Abbe number of 23.9.", "So wide a gap takes little sunlight: a film 500 nm thick would have a limiting efficiency of 0.1%."]}, "run_times": {"this_calculation": ["G₀W₀@r²SCAN quasiparticle energies with their ground state, 2 runs (42 atoms): 33 s (3 k-points, 2,189 bands, 100 eV screening cutoff) and 41 s (1 k-point, 2,389 bands, 105 eV screening cutoff) on 16 vCPUs (AMD EPYC).", "G₀W₀@r²SCAN quasiparticle energies with their ground state, 3 runs (42 atoms): from 53 s (9 k-points, 2,189 bands, 100 eV screening cutoff) to 2.6 min (1 k-point, 8,649 bands, 260 eV screening cutoff) on 60 vCPUs (AMD EPYC), summing to 4.5 min.", "G₀W₀@r²SCAN quasiparticle energies with their ground state (42 atoms, 1 k-point, 2,189 bands, 100 eV screening cutoff): 62 s on 4 vCPUs (Intel Xeon).", "r²SCAN single point with band energies (42 atoms, 12 k-points, bands at 4 k-points): 11 s on 16 vCPUs (AMD EPYC).", "r²SCAN single point with independent-particle optics, 2 runs (42 atoms, 20 k-points): 18 s (1 k-point for the optics, 77 empty bands) and 24 min (167 empty bands) on 16 vCPUs (AMD EPYC).", "Together these used 11 vCPU-hours."]}}